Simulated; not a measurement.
{"formula": "FeCoAs", "space_group": "F-43m", "property": "band gap", "method": {"name": "HSE06, without phonons or spin–orbit coupling", "program": "dft", "known_error": "In our tests HSE06 and r²SCAN disagreed on which magnets are half-metals, as on Co₂MnSi and Co₂FeSi, and we have no test of one spin's gap against measurement."}, "notes": ["The run keeps the crystal's symmetry, so it could miss a gap that needs orbitals or charges to order.", "HSE06 exaggerates a metal's splitting of the spins, and can make a half-metal of one that really has no such gap, or no moments.", "The remaining notes are on the crystal's structure and ground state.", "r²SCAN puts the magnetic metals Cr, Fe and Co too low in energy beside many of their compounds, so one that has been made can seem unstable, most of all where that element is among its competing phases.", "r²SCAN can give a metal moments that are too large, or that the real one lacks, and can choose the wrong order."], "structure": {"cell": {"a": 5.492}, "sites": [["Fe", "4a", 0, 0, 0], ["Co", "4c", 0.25, 0.25, 0.25], ["As", "4b", 0.5, 0.5, 0.5]], "relaxed_in": "r²SCAN", "starting_structure": "a calculated one from the Open Quantum Materials Database"}, "values": {"band_gap_eV": 0.0, "gap_of_one_spin_eV": 1.9}, "ground_state": {"method": "r²SCAN", "program": "dft", "energy_above_hull_meV_per_atom": 87, "band_gap_eV": 0.0, "magnetic_order": "ferromagnetic"}, "notes_on_the_results": {"notes": ["It is a half-metal in HSE06: the minority spin has a gap of 1.90 eV, with the Fermi level about 0.5 eV above the gap's lower edge.", "In r²SCAN it is a half-metal too."]}, "run_times": {"this_property": ["HSE06 single point with band energies, 2 runs (3 atoms, 7×7×7 k-mesh, spin-polarised): 15 s (bands at 1 k-point) and 18 s (bands at 6 k-points) on 16 vCPUs (Intel Xeon).", "HSE06 single point (3 atoms, 7×7×7 k-mesh, spin-polarised): 16 s on 16 vCPUs (Intel Xeon).", "Together these used 13 vCPU-minutes."]}}